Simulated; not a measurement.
{"title": "K dissolved in RhAl", "series": ["Guests in RhAl, on the Al site", "Guests in RhAl, on the Rh site", "K in intermetallic compounds, on a host atom's site"], "method": "Plane-wave PAW DFT in our DFT code, in a neutral periodic cell of the ideal crystal, of fixed size, at 0 K, with no zero-point energy or spin–orbit coupling. The learned potential PET-OMat-S 1.0 proposed starting structures, and gives none of the values. r²SCAN relaxed them with quicker settings: a 2×2×2 k-mesh, a smearing of 0.2 eV, coarser grids, larger cores for a host's late metals, and plane waves that fade out around 390 eV. r²SCAN's energies are single points at those structures, on a 8×8×8 mesh (interpolated from a coarser one) with that cutoff at 450 eV and a search for lower electronic and magnetic states, and are extrapolated from a smearing of 0.1 eV to none. PBEsol, RPBE and optB86b-vdW gave single points on the coarse mesh, with spin only where r²SCAN has moments and with those structures stretched to each one's own lattice, and take r²SCAN's correction for the mesh.", "definitions": "A solution energy is that of putting one guest atom in the crystal, and is positive where that costs energy. The guest comes from body-centred cubic K. A removed host atom goes to a reservoir at either of two limits. Each is where the host meets that pure element (face-centred cubic Rh; face-centred cubic Al) or, if that comes first, where the other element's vacancies cost nothing. Each method has its own limits, which are named as in r²SCAN. These are outer bounds, which ignore antisites, the host's other compounds and any that the guest would form. A relaxation volume is by how much the defect would swell a free crystal, from the cell's pressure. The strain energy is roughly what that swelling would take off the solution energy, and hasn't been taken off. A route's highest saddle includes the making of any vacancy, and so is its activation energy in equilibrium, along its easiest direction. Routes and sites that aren't listed aren't compared, and may be lower.", "known_errors": "These solution energies haven't been checked against measurements. In compounds, activation energies were on average 51% off the measured ones, and 9 of 10 were too high. That misses our mark for the values. In tests, a final mesh 1.6 times as dense moved 9 solution energies by 0.03 eV on average (0.9% of their size, and 0.06 eV at most). Cells of twice the size moved 15 solution energies by 0.05 eV on average (1.4% of their size, and 0.19 eV at most). VASP in our DFT code's place moved 9 solution energies by 0.01 eV on average (0.3% of their size, and 0.03 eV at most).", "doubts": ["Some of these results are doubtful; see the notes after them."], "host": {"name": "RhAl", "structure": "CsCl type", "space_group": "Pm-3m (221)", "r²SCAN lattice constants, Å": [2.979, 2.979, 2.979], "r²SCAN bulk modulus, GPa": 213, "supercell": "108 sites, at least 12.64 Å from their images", "formation energy, eV per atom": {"r²SCAN": -1.16, "PBEsol": -1.09, "RPBE": -1.06, "optB86b-vdW": -1.07}, "r²SCAN mean Bader charges, e": {"Rh": -2.15, "Al": 2.15}, "r²SCAN chemical potentials, in eV from the pure elements'": {"Rh-rich (where Al vacancies cost nothing)": {"Rh": -0.2, "Al": -2.13}, "Al-rich (where Rh vacancies cost nothing)": {"Rh": -1.98, "Al": -0.34}}}, "sites": {"on the Rh site": {"solution energy, eV": {"against pure Rh": {"r²SCAN": 7.32, "PBEsol": 6.81, "RPBE": 7.02, "optB86b-vdW": 6.62}, "Rh-rich (where Al vacancies cost nothing)": {"r²SCAN": 7.12, "PBEsol": 6.81, "RPBE": 6.78, "optB86b-vdW": 6.5}, "Al-rich (where Rh vacancies cost nothing)": {"r²SCAN": 5.33, "PBEsol": 4.88, "RPBE": 5.2, "optB86b-vdW": 4.77}}, "agreement": "r²SCAN, PBEsol, RPBE and optB86b-vdW put its value against pure Rh from 6.62 to 7.32 eV, a spread of 10% of r²SCAN's value.", "in r²SCAN": {"guest's nearest atoms' distances, Å": {"Al": [2.72, 2.72, 2.72, 2.72, 2.72, 2.72, 2.72, 2.72], "Rh": [3.02, 3.02, 3.02, 3.03, 3.03, 3.03]}, "guest's Bader charge, e": 0.4, "guest's Bader volume, Å³": 12.7, "guest's moment, μB": 0.0, "relaxation volume, Å³": 14.4, "those distances in the perfect crystal, Å": {"Al": [2.58, 2.58, 2.58, 2.58, 2.58, 2.58, 2.58, 2.58], "Rh": [2.98, 2.98, 2.98, 2.98, 2.98, 2.98]}, "guest's distance from the site, Å": 0.0, "largest move of a host atom, Å": 0.14, "strain energy of the fixed cell, eV": 0.1, "atoms around the guest (x y z from it, Å)": "Al 1.57 -1.57 1.57; Al -1.57 -1.57 1.57; Al -1.57 -1.57 -1.57; Al -1.57 1.57 1.57; Al 1.57 -1.57 -1.57; Al -1.57 1.57 -1.57; Al 1.57 1.57 -1.57; Al 1.57 1.57 1.57; Rh 0.00 0.00 3.02; Rh 0.00 0.00 -3.02; Rh 0.00 -3.02 0.00; Rh -3.03 0.00 0.00; Rh 3.03 0.00 0.00; Rh 0.00 3.03 0.00"}}, "on the Al site": {"solution energy, eV": {"against pure Al": {"r²SCAN": 5.7, "PBEsol": 5.44, "RPBE": 5.58, "optB86b-vdW": 5.12}, "Rh-rich (where Al vacancies cost nothing)": {"r²SCAN": 3.58, "PBEsol": 3.26, "RPBE": 3.69, "optB86b-vdW": 3.1}, "Al-rich (where Rh vacancies cost nothing)": {"r²SCAN": 5.36, "PBEsol": 5.2, "RPBE": 5.27, "optB86b-vdW": 4.83}}, "agreement": "r²SCAN, PBEsol, RPBE and optB86b-vdW put its value against pure Al from 5.12 to 5.70 eV, a spread of 10% of r²SCAN's value.", "in r²SCAN": {"guest's nearest atoms' distances, Å": {"Rh": [2.72, 2.72, 2.72, 2.72, 2.72, 2.72, 2.72, 2.72], "Al": [3.01, 3.01, 3.01, 3.01, 3.01, 3.01]}, "guest's Bader charge, e": 0.51, "guest's Bader volume, Å³": 11.6, "guest's moment, μB": 0.0, "relaxation volume, Å³": 11.4, "those distances in the perfect crystal, Å": {"Rh": [2.58, 2.58, 2.58, 2.58, 2.58, 2.58, 2.58, 2.58], "Al": [2.98, 2.98, 2.98, 2.98, 2.98, 2.98]}, "guest's distance from the site, Å": 0.0, "largest move of a host atom, Å": 0.14, "strain energy of the fixed cell, eV": 0.06, "atoms around the guest (x y z from it, Å)": "Rh 1.57 -1.57 -1.57; Rh -1.57 -1.57 1.57; Rh -1.57 1.57 1.57; Rh -1.57 -1.57 -1.57; Rh 1.57 1.57 -1.57; Rh 1.57 -1.57 1.57; Rh 1.57 1.57 1.57; Rh -1.57 1.57 -1.57; Al 3.01 0.00 0.00; Al 0.00 -3.01 0.00; Al 0.00 0.00 3.01; Al 0.00 3.01 0.00; Al -3.01 0.00 0.00; Al 0.00 0.00 -3.01"}}}, "compared": {"Rh-rich (where Al vacancies cost nothing)": {"lowest of these sites": {"r²SCAN": "Al site", "PBEsol": "Al site", "RPBE": "Al site", "optB86b-vdW": "Al site"}, "each route's highest saddle over the guest on its lowest site, eV": {"by Rh vacancies": {"r²SCAN": 8.41, "PBEsol": 8.58, "RPBE": 7.41, "optB86b-vdW": 8.04}, "by Al vacancies": {"r²SCAN": 2.03, "PBEsol": 2.06, "RPBE": 1.79, "optB86b-vdW": 1.86}}, "lowest of these routes": {"r²SCAN": "by Al vacancies", "PBEsol": "by Al vacancies", "RPBE": "by Al vacancies", "optB86b-vdW": "by Al vacancies"}}, "Al-rich (where Rh vacancies cost nothing)": {"lowest of these sites": {"r²SCAN": "Rh site", "PBEsol": "Rh site", "RPBE": "Rh site", "optB86b-vdW": "Rh site"}, "each route's highest saddle over the guest on its lowest site, or in a pair with a vacancy where that lies lower, eV": {"by Rh vacancies": {"r²SCAN": 3.32, "PBEsol": 3.29, "RPBE": 2.93, "optB86b-vdW": 3.11}, "by Al vacancies": {"r²SCAN": 4.07, "PBEsol": 4.52, "RPBE": 3.67, "optB86b-vdW": 3.85}}, "such a pair's depth under the lowest site, with its vacancy paid for and with no clusters, eV": {"on Rh sites": {"r²SCAN": 0.23, "PBEsol": 0.2, "RPBE": 0.21, "optB86b-vdW": 0.2}}, "lowest of these routes": {"r²SCAN": "by Rh vacancies", "PBEsol": "by Rh vacancies", "RPBE": "by Rh vacancies", "optB86b-vdW": "by Rh vacancies"}}}, "notes_on_the_results": {"doubts": ["In r²SCAN the guest and a vacancy on the Rh sites still attract by 0.23 eV when 5.16 Å apart. If that comes from the cell's size, that site's solution, binding and activation energies are off by up to as much.", "The route by Rh vacancies has doubts, which its own record lists.", "The route by Al vacancies has doubts, which its own record lists."]}, "run_times": ["r²SCAN relaxation of the perfect supercell, in our DFT code (108 atoms): 87 s on 16 vCPUs (AMD EPYC).", "r²SCAN single points at the full cutoff, on the fine mesh with a search for lower electronic states, and on the coarse mesh, in our DFT code, 3 runs (108 atoms): 41 to 52 s each on one H100.", "single points in PBEsol, RPBE, optB86b-vdW, in our DFT code, 3 runs (108 atoms): 9 to 11 s each on one H100.", "relaxations of a reference crystal or molecule in each functional, in our DFT code, 8 runs (1 to 2 atoms): 5 to 16 s each on 8 vCPUs (AMD EPYC).", "a search for single sites' forms with the learned potential PET-OMat-S 1.0, which only proposes structures, 2 runs (108 atoms): 38 to 44 s each on 4 vCPUs (AMD EPYC).", "r²SCAN relaxations of one site, in our DFT code, 2 runs (108 atoms): 50 to 53 s each on 8 vCPUs (AMD EPYC 9755)."]}